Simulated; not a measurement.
{"formula": "CdCoIO6", "space_group": "P312", "property": "spin–orbit splittings at the band edges", "method": {"name": "r²SCAN with spin–orbit coupling", "program": "dft", "known_error": "In our tests on 11 semiconductors with no atom heavier than tellurium, r²SCAN's split-off energies were typically 5% under the measured ones (in Carrier and Wei, arXiv:cond-mat/0403409), while its gaps are usually too narrow, and its spin splittings have had only one test against measurement (Sakano et al., arXiv:1205.3005)."}, "notes": ["The bands, and so the gap, were made self-consistent with spin–orbit coupling, with no atom moved.", "Coordinates of k are in the reciprocal axes of the conventional cell.", "The remaining notes are on the crystal's structure and ground state.", "The gap of an oxide of Zn, Cd, In or tetravalent Sn in r²SCAN is often half the real one."], "caution": "Some of these results are doubtful; see the notes after them.", "structure": {"cell": {"a": 4.984, "c": 4.888}, "sites": [["Cd", "1a", 0, 0, 0], ["Co", "1d", "1/3", "2/3", 0.5], ["I", "1f", "2/3", "1/3", 0.5], ["O", "6l", 0.3687, -0.0001, 0.7143]], "relaxed_in": "r²SCAN", "starting_structure": "a calculated one from the Alexandria database"}, "values": {"r²SCAN_gap_without_the_coupling_eV": 1.6, "r²SCAN_gap_with_the_coupling_eV": 1.6, "valence_top_at": "near k = (0.46, 0.06, 0)", "conduction_bottom_at": "Γ", "valence_spin_splitting_meV": 15, "valence_spin_splitting_coefficient_α_eV_Å": 0.1, "conduction_spin_splitting_meV": 0, "conduction_spin_splitting_coefficient_α_eV_Å": "under 0.05"}, "ground_state": {"method": "r²SCAN", "program": "dft", "energy_above_hull_meV_per_atom": 0, "magnetic_order": "none"}, "notes_on_the_results": {"notes": ["r²SCAN's gap with the coupling, 1.60 eV, is well under HSE06's with spin–orbit coupling, 3.22, which can make the spin splittings many times too large.", "Without the coupling, neither edge is a threefold level that lies clear of the other bands, so no split-off energy is given.", "Spins at the valence edge: the band's two branches lie 15 meV apart. The edge lies 0.080 Å⁻¹ from M, where time reversal makes them meet, and 3.8 meV higher than the band there. Near M they part by 2αk, with a linear coefficient α of 0.10 eV Å roughly along [0 2 1] and next to nothing across it. The spins keep mostly to one axis, along [0 2 −3]. Their component along it makes up 98% of their squared length, with each direction of k weighted by its splitting squared. The points that are equivalent to it, or nearly, have other axes, and over them all the share is 68%. Rashba's pattern makes up 56% of the spins' squared length, with the same weights.", "Spins at the conduction edge: the band's two branches lie within 1 meV of each other. Near Γ they have no splitting that is linear in k, or one with a coefficient under 0.05 eV Å. The fit gives about 0.005, which is too small to be resolved here."]}, "run_times": {"this_property": ["r²SCAN+SOC single point with band energies (9 atoms, 96 k-points, with a search for the band edges over many further k-points): 7 s on 16 vCPUs (AMD EPYC)."]}}